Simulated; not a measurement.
{"formula": "Na2NiCoF6", "space_group": "P2_1/c", "property": "band gap", "method": {"name": "HSE06, without phonons or spin–orbit coupling", "program": "dft", "known_error": "In our tests on 44 magnetic insulators of 3d metals, HSE06 missed the measured gap, mostly an edge of absorption, by 0.7 eV on average, and was usually too wide."}, "notes": ["The least direct gap is taken within one spin.", "Excitations within a partly filled d shell can absorb light far below this gap.", "Coordinates of k are in the reciprocal axes of the conventional cell.", "The remaining notes are on the crystal's structure and ground state.", "r²SCAN+U can choose the wrong magnetic order, or give one to a crystal that really has none."], "values": {"band_gap_eV": 5.11, "gap_type": "indirect", "valence_top_at": "Γ", "conduction_bottom_at": "zone-boundary point k = (0.5, 0, −1)", "least_direct_gap_eV": 5.15, "least_direct_gap_at": "Γ", "sizes_of_the_largest_moments_within_atomic_spheres_μB": {"Co": 2.65, "Ni": 1.75}}, "structure": {"cell": {"a": 5.364, "b": 5.567, "c": 9.412, "beta": 125.06}, "sites": [["Na", "4e", 0.2653, 0.0608, 0.7472], ["Ni", "2a", 0, 0, 0], ["Co", "2d", 0.5, 0, 0.5], ["F", "4e", 0.1381, 0.0378, 0.2477], ["F", "4e", 0.2478, 0.7002, 0.0559], ["F", "4e", 0.3606, 0.1977, 0.0584]], "relaxed_in": "r²SCAN+U (U = 2.4 eV on Ni and 2.3 eV on Co)", "starting_structure": "a calculated one from the Alexandria database"}, "ground_state": {"method": "r²SCAN+U", "program": "dft", "energy_above_hull_meV_per_atom": 3, "band_gap_eV": 3.88, "magnetic_order": "ferrimagnetic"}, "notes_on_the_results": {"notes": ["Both edges belong to the minority spin."]}, "run_times": {"this_property": ["HSE06 single point with band energies (20 atoms, 24 k-points, bands at 5 k-points, spin-polarised): 93 s on 16 vCPUs (Intel Xeon)."]}}